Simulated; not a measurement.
{"material": "ZrB₂ on 3C-SiC(001)", "family": "contacts to silicon carbide", "design": {"semiconductor": "3C-SiC", "face": "(001)", "contact": "ZrB2"}, "name": "ZrB₂ on 3C-SiC(001)", "semiconductor": "3C-SiC", "semiconductor_face": "(001)", "contact": "ZrB2", "contact_structure": "AlB₂ type", "contact_space_group": "P6/mmm", "spin": "none, so any magnetic order is left out", "terminating_element": null, "segregated_element": null, "method": "Periodic cells of alternating semiconductor and contact, each with two interfaces and its own orientation of the contact, which takes the strain. The learned potential PET-MAD chose each cell's endings and arrangement. Our DFT code then relaxed all but the semiconductor's middle in r²SCAN (PAW, 480 eV). A barrier joins r²SCAN's Fermi level to the bulk's HSE06 band edges through the electrostatic potential in that middle, with spin–orbit coupling in the valence edge. It and the interface energy are means of the cell's two interfaces. The interface energy is against the bulk semiconductor and the strained contact, whose strain energy is the learned potential's, at the chemical potentials given, which are in the middle of any range that is left free, and against the pure element for any added atoms. That with no reservoir has each cell at the potentials that favour it least, of those that the two crystals allow. A relaxation has settled once its forces are under 0.12 eV/Å and the next step promises under 0.03 eV, or once they are under 0.35 eV/Å and two steps have gained under 0.03 eV.", "check_against_measurements": {"summary": "This method failed its comparison with measurements on such contacts. Against 8 published barriers of cleanly laid or reacted contacts on bare 6H-SiC, it was 0.39 eV off (root mean square), and 0.18 eV too high on average. Seven more, on oxygen-covered 3C-SiC, were 0.71 eV too low. Over all 15, the difference between two contacts was 0.51 eV off, which is worse than the 0.41 eV of predicting none, and had the right sign in only 12 of 23 pairs that differ by 0.2 eV or more. Most compounds, and interface energies, are unchecked. The calculated gaps are 0.11 to 0.14 eV under the measured ones in Hara's thesis (Kyoto University). So these values are this method's, and aren't known to be a real contact's.", "properties": {}}, "notes": ["every interface is clean and at 0 K; the search lets the outer 3 to 4 Å of each crystal mix, which for a reactive metal can take up most or all of the contact, as that may be only 11 Å thick", "the search is short and can miss the lowest arrangement, and the barriers have no image lowering or band bending", "the k-mesh is shifted to leave out the zone's centre, so states at a band's very edge aren't sampled; a negative barrier means that the Fermi level lies in the band, and its size is rough", "VASP supplied the band edges' small steps from the k-mesh to the true extrema, and the spin–orbit shift"], "caution": "Some of these results are doubtful; see the notes after them.", "electron_barrier_eV": 0.52, "hole_barrier_eV": 1.7, "hse06_band_gap_eV": 2.22, "interface_energy_J_per_m2": 3.0, "interface_energy_with_no_reservoir_J_per_m2": 3.34, "values_are": "means over the cells", "cells_without_a_result": 0, "barrier_standard_error_eV": 0.24, "barrier_standard_error_is": "from the difference between a cell's two interfaces", "chemical_potentials_against_the_elements_eV": {"Si": -0.36, "C": -0.36, "Zr": -1.6, "B": -0.8}, "cells": [{"contact_face": "(10-11)", "contact_strains_percent": [2.9, -2.8], "area_angstrom2": 56.9, "formula": "C51B49Si54Zr24", "electron_barrier_eV": 0.7, "hole_barrier_eV": 1.53, "interface_energy_J_per_m2": 3.06, "rough_electron_barriers_at_the_semiconductors_upper_and_lower_faces_from_the_field_in_its_middle_eV": [0.38, 1.02], "k_mesh": [4, 4, 1], "largest_force_eV_per_angstrom": 0.115, "relaxation_settled": true, "thickest_mixed_layer_angstrom": 0.0, "contact_atoms": 73, "contact_atoms_over_3.6_angstrom_from_the_semiconductors": 46, "structure_from_the_learned_potential": {"lattice_angstrom": [[6.157, 0.0, 0.0], [0.0, 9.236, 0.0], [3.02, -1.323, 33.301]], "species": ["B", "B", "B", "B", "Zr", "Zr", "Zr", "Zr", "B", "B", "B", "B", "B", "B", "B", "B", "Zr", "Zr", "Zr", "B", "Zr", "B", "B", "B", "C", "C", "C", "Si", "Si", "Si", "Si", "Si", "Si", "C", "C", "C", "C", "C", "C", "Si", "Si", "Si", "Si", "Si", "Si", "C", "C", "C", "C", "C", "C", "Si", "Si", "Si", "Si", "Si", "Si", "C", "C", "C", "C", "C", "C", "Si", "Si", "Si", "Si", "Si", "Si", "C", "C", "C", "C", "C", "C", "Si", "Si", "Si", "Si", "Si", "Si", "C", "C", "C", "C", "C", "C", "Si", "Si", "Si", "Si", "Si", "Si", "C", "C", "C", "C", "C", "C", "Si", "Si", "Si", "Si", "Si", "Si", "C", "C", "C", "C", "C", "C", "Si", "Si", "Si", "Si", "Si", "Si", "C", "C", "C", "C", "C", "C", "Si", "Si", "Si", "Si", "Si", "Si", "B", "B", "B", "B", "B", "Zr", "Zr", "Zr", "Zr", "B", "B", "B", "B", "B", "B", "B", "B", "Zr", "Zr", "Zr", "Zr", "B", "B", "B", "B", "B", "B", "B", "B", "Zr", "Zr", "Zr", "Zr", "B", "B", "B", "B", "B", "B", "B", "B", "Zr", "Zr", "Zr", "Zr", "B", "B", "B", "B"], "cartesian_positions_angstrom": [[3.134, 1.399, -13.297], [0.058, 1.395, -13.287], [4.678, 6.005, -13.247], [1.597, 6.01, -13.245], [3.13, 3.986, -12.967], [1.594, 8.601, -12.956], [4.669, 8.598, -12.952], [0.067, 3.98, -12.904], [4.678, 1.956, -12.615], [1.599, 1.939, -12.563], [3.131, 6.581, -12.532], [0.061, 6.575, -12.528], [4.684, 3.106, -11.249], [0.056, 7.73, -11.136], [3.126, 7.722, -11.132], [1.547, 3.115, -10.991], [3.125, 1.148, -10.775], [0.033, 1.116, -10.769], [4.7, 5.775, -10.66], [3.227, 3.717, -10.623], [1.609, 5.687, -10.597], [4.66, 8.288, -10.438], [1.589, 8.261, -10.429], [6.091, 3.56, -10.329], [2.36, 3.107, -9.576], [1.566, 0.047, -9.241], [4.641, 0.092, -9.24], [5.726, 3.146, -8.24], [6.152, 6.12, -8.233], [3.116, 6.106, -8.222], [0.02, 0.041, -8.145], [3.095, 0.024, -8.139], [3.312, 3.062, -8.033], [3.096, 7.678, -7.12], [0.011, 7.694, -7.12], [6.15, 1.588, -7.096], [6.139, 4.616, -7.087], [3.081, 4.631, -7.03], [3.08, 1.517, -7.005], [1.548, 7.683, -6.018], [1.522, 4.61, -6.01], [4.629, 7.684, -6.014], [1.522, 1.567, -5.996], [4.623, 4.638, -5.969], [4.631, 1.536, -5.963], [1.534, 3.088, -4.892], [1.534, 6.156, -4.908], [1.532, -0.002, -4.914], [4.621, 3.085, -4.885], [4.622, 6.171, -4.89], [4.626, -0.016, -4.899], [3.079, 0.0, -3.81], [3.079, 3.079, -3.81], [3.079, 6.157, -3.81], [6.157, 0.0, -3.81], [6.157, 3.079, -3.81], [6.157, 6.157, -3.81], [3.079, 1.539, -2.721], [3.079, 4.618, -2.721], [3.079, 7.696, -2.721], [6.157, 1.539, -2.721], [6.157, 4.618, -2.721], [6.157, 7.696, -2.721], [4.618, 7.696, -1.633], [4.618, 1.539, -1.633], [4.618, 4.618, -1.633], [1.539, 7.696, -1.633], [1.539, 1.539, -1.633], [1.539, 4.618, -1.633], [4.618, 0.0, -0.544], [4.618, 3.079, -0.544], [4.618, 6.157, -0.544], [1.539, 0.0, -0.544], [1.539, 3.079, -0.544], [1.539, 6.157, -0.544], [0.0, 6.157, 0.544], [0.0, 0.0, 0.544], [0.0, 3.079, 0.544], [3.079, 6.157, 0.544], [3.079, 0.0, 0.544], [3.079, 3.079, 0.544], [0.0, 7.696, 1.633], [0.0, 1.539, 1.633], [0.0, 4.618, 1.633], [3.079, 7.696, 1.633], [3.079, 1.539, 1.633], [3.079, 4.618, 1.633], [1.539, 4.618, 2.721], [1.539, 7.696, 2.721], [1.539, 1.539, 2.721], [4.618, 4.618, 2.721], [4.618, 7.696, 2.721], [4.618, 1.539, 2.721], [1.539, 6.157, 3.81], [1.539, 0.0, 3.81], [1.539, 3.079, 3.81], [4.618, 6.157, 3.81], [4.618, 0.0, 3.81], [4.618, 3.079, 3.81], [3.079, 3.066, 4.904], [3.079, 6.145, 4.894], [3.079, 0.016, 4.902], [6.157, 3.068, 4.898], [6.158, 6.146, 4.893], [6.157, 0.015, 4.902], [3.079, 7.705, 5.951], [0.0, 7.703, 5.957], [6.157, 4.592, 5.982], [3.078, 4.59, 5.988], [6.157, 1.555, 6.036], [3.079, 1.55, 6.044], [4.615, 7.686, 7.021], [1.544, 7.686, 7.021], [4.626, 4.596, 7.072], [1.531, 4.596, 7.072], [1.532, 1.557, 7.151], [4.626, 1.556, 7.151], [1.544, 6.153, 8.069], [4.614, 6.153, 8.069], [1.532, 9.213, 8.162], [4.628, 9.212, 8.162], [4.621, 3.109, 8.286], [1.534, 3.109, 8.286], [3.079, 6.06, 9.112], [3.08, 9.031, 9.168], [-0.0, 6.335, 9.179], [0.002, 8.776, 9.249], [3.078, 3.321, 9.387], [6.156, 3.27, 9.398], [3.076, 7.556, 10.525], [3.078, 2.653, 11.306], [6.157, 2.627, 11.306], [4.587, 7.127, 11.468], [1.566, 7.126, 11.47], [4.616, 0.454, 11.594], [1.538, 0.451, 11.596], [3.077, 5.12, 11.694], [6.156, 5.113, 11.7], [4.617, 3.114, 12.019], [1.537, 3.113, 12.02], [6.155, 7.708, 12.032], [3.077, 7.664, 12.251], [6.155, 8.877, 13.472], [4.618, 4.261, 13.5], [1.536, 4.261, 13.5], [3.077, 8.905, 13.501], [3.077, 2.239, 13.816], [6.155, 2.238, 13.819], [4.628, 6.842, 13.919], [1.525, 6.842, 13.919], [1.53, 0.217, 14.184], [4.622, 0.217, 14.184], [6.155, 4.812, 14.219], [3.076, 4.81, 14.221], [3.077, 5.94, 15.687], [6.156, 5.937, 15.695], [4.618, 1.343, 15.646], [1.536, 1.343, 15.644], [6.155, 8.548, 16.027], [3.077, 8.546, 16.029], [1.539, 3.916, 16.035], [4.616, 3.916, 16.034], [4.616, 6.497, 16.407], [1.537, 6.497, 16.408], [6.155, 1.893, 16.372], [3.078, 1.89, 16.371], [4.615, 7.624, 17.841], [1.537, 7.627, 17.842], [6.157, 3.009, 17.841], [3.078, 3.008, 17.848], [1.54, 0.975, 18.176], [4.615, 0.974, 18.189], [3.077, 5.582, 18.212], [6.156, 5.579, 18.212], [6.152, 8.182, 18.555], [3.078, 8.181, 18.556], [1.545, 3.56, 18.577], [4.611, 3.564, 18.572]]}, "structure_relaxed_in_r2scan": {"lattice_angstrom": [[6.157, 0.0, 0.0], [0.0, 9.236, 0.0], [3.003, -1.282, 33.33]], "species": ["B", "B", "B", "B", "Zr", "Zr", "Zr", "Zr", "B", "B", "B", "B", "B", "B", "B", "B", "Zr", "Zr", "Zr", "B", "Zr", "B", "B", "B", "C", "C", "C", "Si", "Si", "Si", "Si", "Si", "Si", "C", "C", "C", "C", "C", "C", "Si", "Si", "Si", "Si", "Si", "Si", "C", "C", "C", "C", "C", "C", "Si", "Si", "Si", "Si", "Si", "Si", "C", "C", "C", "C", "C", "C", "Si", "Si", "Si", "Si", "Si", "Si", "C", "C", "C", "C", "C", "C", "Si", "Si", "Si", "Si", "Si", "Si", "C", "C", "C", "C", "C", "C", "Si", "Si", "Si", "Si", "Si", "Si", "C", "C", "C", "C", "C", "C", "Si", "Si", "Si", "Si", "Si", "Si", "C", "C", "C", "C", "C", "C", "Si", "Si", "Si", "Si", "Si", "Si", "C", "C", "C", "C", "C", "C", "Si", "Si", "Si", "Si", "Si", "Si", "B", "B", "B", "B", "B", "Zr", "Zr", "Zr", "Zr", "B", "B", "B", "B", "B", "B", "B", "B", "Zr", "Zr", "Zr", "Zr", "B", "B", "B", "B", "B", "B", "B", "B", "Zr", "Zr", "Zr", "Zr", "B", "B", "B", "B", "B", "B", "B", "B", "Zr", "Zr", "Zr", "Zr", "B", "B", "B", "B"], "cartesian_positions_angstrom": [[3.152, 1.397, -13.307], [0.078, 1.395, -13.294], [4.696, 6.013, -13.262], [1.617, 6.014, -13.255], [3.158, 3.989, -12.994], [1.611, 8.61, -12.964], [4.689, 8.612, -12.962], [0.086, 3.971, -12.922], [4.698, 1.956, -12.623], [1.617, 1.936, -12.574], [3.15, 6.579, -12.561], [0.077, 6.571, -12.553], [4.712, 3.094, -11.266], [0.065, 7.72, -11.151], [3.144, 7.718, -11.15], [1.56, 3.11, -11.02], [3.14, 1.136, -10.784], [0.046, 1.108, -10.779], [4.717, 5.766, -10.641], [3.248, 3.742, -10.684], [1.628, 5.651, -10.604], [4.67, 8.287, -10.46], [1.604, 8.261, -10.446], [6.119, 3.57, -10.341], [2.418, 3.174, -9.618], [1.574, 0.026, -9.246], [4.65, 0.08, -9.254], [5.729, 3.137, -8.214], [6.106, 6.127, -8.204], [3.16, 6.122, -8.206], [0.022, 0.028, -8.152], [3.104, 0.017, -8.145], [3.313, 3.07, -8.022], [3.1, 7.683, -7.112], [0.01, 7.693, -7.115], [6.15, 1.575, -7.105], [6.139, 4.612, -7.084], [3.075, 4.633, -7.033], [3.076, 1.517, -7.023], [1.548, 7.686, -6.016], [1.521, 4.609, -6.004], [4.631, 7.69, -6.008], [1.522, 1.559, -5.996], [4.62, 4.635, -5.962], [4.627, 1.531, -5.966], [1.536, 3.082, -4.893], [1.535, 6.155, -4.908], [1.533, -0.001, -4.912], [4.62, 3.08, -4.888], [4.622, 6.169, -4.889], [4.625, -0.012, -4.895], [3.079, 0.0, -3.81], [3.079, 3.079, -3.81], [3.079, 6.157, -3.81], [6.157, 0.0, -3.81], [6.157, 3.079, -3.81], [6.157, 6.157, -3.81], [3.079, 1.539, -2.721], [3.079, 4.618, -2.721], [3.079, 7.696, -2.721], [6.157, 1.539, -2.721], [6.157, 4.618, -2.721], [6.157, 7.696, -2.721], [4.618, 7.696, -1.633], [4.618, 1.539, -1.633], [4.618, 4.618, -1.633], [1.539, 7.696, -1.633], [1.539, 1.539, -1.633], [1.539, 4.618, -1.633], [4.618, 0.0, -0.544], [4.618, 3.079, -0.544], [4.618, 6.157, -0.544], [1.539, 0.0, -0.544], [1.539, 3.079, -0.544], [1.539, 6.157, -0.544], [0.0, 6.157, 0.544], [0.0, 0.0, 0.544], [0.0, 3.079, 0.544], [3.079, 6.157, 0.544], [3.079, 0.0, 0.544], [3.079, 3.079, 0.544], [0.0, 7.696, 1.633], [0.0, 1.539, 1.633], [0.0, 4.618, 1.633], [3.079, 7.696, 1.633], [3.079, 1.539, 1.633], [3.079, 4.618, 1.633], [1.539, 4.618, 2.721], [1.539, 7.696, 2.721], [1.539, 1.539, 2.721], [4.618, 4.618, 2.721], [4.618, 7.696, 2.721], [4.618, 1.539, 2.721], [1.539, 6.157, 3.81], [1.539, 0.0, 3.81], [1.539, 3.079, 3.81], [4.618, 6.157, 3.81], [4.618, 0.0, 3.81], [4.618, 3.079, 3.81], [3.078, 3.069, 4.902], [3.078, 6.146, 4.892], [3.078, 0.02, 4.901], [6.157, 3.07, 4.899], [6.157, 6.151, 4.891], [6.157, 0.017, 4.903], [3.077, 7.708, 5.951], [-0.0, 7.708, 5.966], [6.157, 4.599, 5.978], [3.078, 4.594, 5.985], [6.157, 1.554, 6.036], [3.078, 1.553, 6.04], [4.608, 7.688, 7.023], [1.547, 7.688, 7.025], [4.626, 4.604, 7.065], [1.531, 4.604, 7.066], [1.533, 1.559, 7.15], [4.623, 1.559, 7.15], [1.541, 6.154, 8.072], [4.616, 6.155, 8.07], [1.53, 9.217, 8.179], [4.623, 9.216, 8.175], [4.624, 3.112, 8.274], [1.534, 3.113, 8.275], [3.079, 6.057, 9.109], [3.077, 9.028, 9.186], [-0.001, 6.337, 9.178], [-0.005, 8.764, 9.262], [3.08, 3.337, 9.365], [6.158, 3.268, 9.383], [3.086, 7.542, 10.529], [3.08, 2.621, 11.282], [6.159, 2.594, 11.299], [4.589, 7.121, 11.476], [1.571, 7.111, 11.479], [4.631, 0.442, 11.584], [1.531, 0.445, 11.582], [3.079, 5.097, 11.7], [6.161, 5.09, 11.696], [4.62, 3.078, 12.004], [1.54, 3.08, 12.001], [6.161, 7.683, 12.071], [3.08, 7.629, 12.246], [6.159, 8.854, 13.474], [4.62, 4.244, 13.499], [1.542, 4.243, 13.5], [3.08, 8.872, 13.5], [3.079, 2.221, 13.787], [6.158, 2.228, 13.793], [4.63, 6.803, 13.916], [1.531, 6.8, 13.918], [1.535, 0.196, 14.179], [4.625, 0.199, 14.172], [6.158, 4.786, 14.215], [3.081, 4.788, 14.222], [3.079, 5.927, 15.709], [6.159, 5.929, 15.706], [4.62, 1.333, 15.642], [1.54, 1.337, 15.644], [6.158, 8.536, 16.047], [3.08, 8.531, 16.043], [1.542, 3.906, 16.024], [4.62, 3.91, 16.027], [4.619, 6.491, 16.412], [1.542, 6.489, 16.41], [6.158, 1.885, 16.365], [3.081, 1.884, 16.364], [4.618, 7.642, 17.852], [1.54, 7.644, 17.852], [6.156, 3.028, 17.838], [3.085, 3.026, 17.852], [1.544, 0.992, 18.191], [4.616, 0.988, 18.204], [3.081, 5.609, 18.224], [6.159, 5.605, 18.224], [6.156, 8.196, 18.567], [3.08, 8.194, 18.564], [1.548, 3.575, 18.566], [4.617, 3.584, 18.564]]}}, {"contact_face": "(10-11)", "contact_strains_percent": [5.7, 1.0], "area_angstrom2": 75.8, "formula": "C72B59Si81Zr30", "electron_barrier_eV": 0.35, "hole_barrier_eV": 1.87, "interface_energy_J_per_m2": 2.94, "rough_electron_barriers_at_the_semiconductors_upper_and_lower_faces_from_the_field_in_its_middle_eV": [-0.01, 0.71], "k_mesh": [4, 2, 1], "largest_force_eV_per_angstrom": 0.085, "relaxation_settled": true, "thickest_mixed_layer_angstrom": 0.0, "contact_atoms": 89, "contact_atoms_over_3.6_angstrom_from_the_semiconductors": 57, "structure_from_the_learned_potential": {"lattice_angstrom": [[3.079, 6.157, 0.0], [-9.236, 6.157, 0.0], [1.322, -0.904, 34.971]], "species": ["B", "B", "B", "B", "B", "Zr", "Zr", "Zr", "Zr", "Zr", "B", "B", "B", "B", "B", "B", "B", "B", "B", "B", "Zr", "Zr", "Zr", "Zr", "Zr", "B", "B", "B", "B", "B", "Si", "Si", "Si", "Si", "Si", "Si", "Si", "Si", "C", "C", "C", "C", "C", "C", "C", "C", "Si", "Si", "Si", "Si", "Si", "Si", "Si", "Si", "C", "C", "C", "C", "C", "C", "C", "C", "Si", "Si", "Si", "Si", "Si", "Si", "Si", "Si", "C", "C", "C", "C", "C", "C", "C", "C", "Si", "Si", "Si", "Si", "Si", "Si", "Si", "Si", "C", "C", "C", "C", "C", "C", "C", "C", "Si", "Si", "Si", "Si", "Si", "Si", "Si", "Si", "C", "C", "C", "C", "C", "C", "C", "C", "Si", "Si", "Si", "Si", "Si", "Si", "Si", "Si", "C", "C", "C", "C", "C", "C", "C", "C", "Si", "Si", "Si", "Si", "Si", "Si", "Si", "Si", "C", "C", "C", "C", "C", "C", "C", "C", "Si", "Si", "Si", "Si", "Si", "Si", "Si", "Si", "C", "C", "C", "C", "C", "C", "C", "C", "Si", "Si", "Si", "Si", "Si", "Si", "Si", "Si", "C", "C", "C", "C", "C", "C", "C", "C", "Si", "Si", "Si", "Si", "Si", "Si", "Si", "Si", "Si", "B", "B", "B", "B", "Zr", "Zr", "Zr", "Zr", "Zr", "B", "B", "B", "B", "B", "B", "B", "B", "B", "B", "Zr", "Zr", "Zr", "Zr", "Zr", "B", "B", "B", "B", "B", "B", "B", "B", "B", "B", "Zr", "Zr", "Zr", "Zr", "Zr", "B", "B", "B", "B", "B", "B", "B", "B", "B", "B", "Zr", "Zr", "Zr", "Zr", "Zr", "B", "B", "B", "B", "B"], "cartesian_positions_angstrom": [[-0.492, 4.763, -15.16], [-3.57, 8.45, -15.152], [-6.644, 7.228, -15.13], [2.594, 5.994, -15.118], [-3.567, 3.521, -15.111], [-7.511, 9.654, -14.812], [-1.362, 7.184, -14.795], [-4.432, 10.889, -14.787], [-1.355, 2.261, -14.778], [-4.438, 5.939, -14.764], [-2.214, 9.618, -14.429], [0.863, 5.94, -14.425], [-5.299, 8.401, -14.417], [-2.214, 4.701, -14.402], [-8.347, 7.185, -14.398], [-5.718, 4.514, -13.03], [0.463, 2.131, -13.004], [0.453, 7.002, -12.986], [-5.704, 9.508, -12.978], [-2.618, 5.789, -12.95], [-0.374, 4.548, -12.691], [-3.478, 8.228, -12.681], [2.702, 5.804, -12.645], [-6.502, 7.072, -12.608], [-3.45, 3.332, -12.596], [-4.368, 10.611, -12.349], [-7.398, 9.478, -12.345], [-1.288, 1.942, -12.338], [-1.248, 6.997, -12.334], [-4.367, 5.557, -12.278], [-1.839, 7.65, -10.416], [1.246, 4.513, -10.393], [-4.926, 4.775, -10.365], [-1.125, 1.609, -10.347], [-4.25, 10.793, -10.334], [-4.523, 7.686, -10.29], [-7.916, 7.688, -10.29], [-1.37, 4.584, -10.279], [-4.594, 3.089, -9.38], [1.543, 6.15, -9.375], [-1.589, 6.158, -9.274], [-4.625, 9.269, -9.256], [1.522, 3.082, -9.219], [-7.681, 6.137, -9.212], [-1.515, 3.066, -9.201], [-4.62, 6.19, -9.172], [0.0, 6.179, -8.229], [-3.088, 3.069, -8.214], [-6.164, 12.286, -8.197], [-3.065, 9.244, -8.192], [-6.154, 9.256, -8.182], [-3.086, 6.148, -8.141], [-6.162, 6.185, -8.124], [0.008, 3.081, -8.112], [-0.006, 7.696, -7.11], [0.003, 4.652, -7.087], [-3.082, 4.598, -7.087], [-3.065, 7.708, -7.082], [-0.007, 1.516, -7.078], [-6.148, 4.614, -7.076], [-6.168, 10.776, -7.077], [-6.16, 7.726, -7.063], [-1.547, 1.536, -5.998], [-1.533, 7.696, -5.994], [-1.54, 4.62, -5.996], [-4.619, 10.773, -5.993], [-4.614, 7.708, -5.988], [1.537, 4.63, -5.987], [-4.614, 4.612, -5.987], [-7.7, 7.697, -5.983], [1.536, 6.163, -4.897], [-1.539, 3.078, -4.906], [-4.617, 9.241, -4.896], [-7.695, 6.154, -4.899], [-7.702, 9.242, -4.9], [-1.541, 6.157, -4.903], [-4.615, 3.076, -4.898], [-4.615, 6.159, -4.904], [-6.157, 9.236, -3.81], [0.0, 0.0, -3.81], [-3.079, 6.157, -3.81], [-3.079, 9.236, -3.81], [-6.157, 6.157, -3.81], [0.0, 3.079, -3.81], [0.0, 6.157, -3.81], [-3.079, 3.079, -3.81], [-6.157, 10.775, -2.721], [0.0, 1.539, -2.721], [-3.079, 7.696, -2.721], [-6.157, 4.618, -2.721], [-6.157, 7.696, -2.721], [0.0, 4.618, -2.721], [0.0, 7.696, -2.721], [-3.079, 4.618, -2.721], [-4.618, 7.696, -1.633], [-4.618, 10.775, -1.633], [-1.539, 4.618, -1.633], [-1.539, 7.696, -1.633], [-4.618, 4.618, -1.633], [-7.696, 7.696, -1.633], [1.539, 4.618, -1.633], [-1.539, 1.539, -1.633], [-4.618, 9.236, -0.544], [-7.696, 6.157, -0.544], [-1.539, 6.157, -0.544], [-4.618, 3.079, -0.544], [-4.618, 6.157, -0.544], [1.539, 3.079, -0.544], [1.539, 6.157, -0.544], [-1.539, 3.079, -0.544], [-3.079, 6.157, 0.544], [-3.079, 9.236, 0.544], [0.0, 3.079, 0.544], [0.0, 6.157, 0.544], [-3.079, 3.079, 0.544], [-6.157, 6.157, 0.544], [-6.157, 9.236, 0.544], [0.0, 0.0, 0.544], [-3.079, 7.696, 1.633], [-6.157, 4.618, 1.633], [0.0, 4.618, 1.633], [0.0, 7.696, 1.633], [-3.079, 4.618, 1.633], [-6.157, 7.696, 1.633], [-6.157, 10.775, 1.633], [0.0, 1.539, 1.633], [-1.539, 4.618, 2.721], [-1.539, 7.696, 2.721], [-7.696, 7.696, 2.721], [1.539, 4.618, 2.721], [-1.539, 1.539, 2.721], [-4.618, 4.618, 2.721], [-4.618, 7.696, 2.721], [-4.618, 10.775, 2.721], [-1.539, 6.157, 3.81], [-4.618, 3.079, 3.81], [1.539, 3.079, 3.81], [1.539, 6.157, 3.81], [-1.539, 3.079, 3.81], [-4.618, 6.157, 3.81], [-4.618, 9.236, 3.81], [-7.696, 6.157, 3.81], [0.001, 3.08, 4.899], [0.003, 6.15, 4.896], [-6.159, 6.156, 4.891], [-6.163, 9.244, 4.895], [-9.236, 6.149, 4.901], [-3.072, 3.076, 4.897], [-3.078, 6.152, 4.9], [-3.079, 9.232, 4.886], [-6.165, 7.708, 5.974], [-6.165, 4.609, 5.974], [0.007, 7.687, 5.983], [0.005, 1.534, 5.984], [-3.082, 7.7, 5.988], [-3.067, 4.611, 6.007], [0.006, 4.618, 6.008], [-6.169, 10.77, 6.021], [-4.632, 4.599, 7.05], [-4.638, 7.728, 7.051], [-1.53, 7.694, 7.057], [-7.691, 7.695, 7.06], [-1.526, 1.515, 7.062], [-4.604, 10.762, 7.078], [-1.518, 4.614, 7.101], [1.522, 4.616, 7.128], [-4.636, 6.16, 8.078], [-7.675, 6.16, 8.13], [-1.505, 3.044, 8.142], [-1.556, 9.238, 8.158], [-1.511, 6.164, 8.196], [-7.694, 9.192, 8.208], [-4.618, 9.244, 8.217], [1.54, 6.178, 8.229], [-3.115, 6.384, 9.134], [-3.058, 2.904, 9.17], [-6.119, 6.156, 9.19], [0.011, 2.904, 9.286], [-6.097, 12.231, 9.278], [-3.065, 9.007, 9.308], [-6.158, 9.372, 9.308], [-0.001, 6.414, 9.333], [-3.056, 4.746, 10.872], [0.029, 1.204, 10.988], [-6.121, 8.556, 11.186], [-3.062, 9.702, 11.232], [0.077, 6.024, 11.286], [2.284, 4.698, 11.582], [-3.893, 7.22, 11.6], [-0.798, 8.309, 11.626], [-6.971, 5.928, 11.634], [-0.76, 3.493, 11.682], [-7.796, 8.385, 11.886], [1.442, 7.169, 11.91], [-4.732, 9.625, 11.935], [-4.834, 4.64, 11.938], [-1.588, 5.95, 11.97], [-5.146, 5.761, 13.346], [-2.046, 2.081, 13.357], [1.026, 3.303, 13.36], [-5.146, 10.704, 13.36], [-2.075, 6.991, 13.366], [-6.004, 8.213, 13.702], [0.164, 0.832, 13.71], [-2.932, 4.514, 13.724], [-2.927, 9.43, 13.733], [0.177, 5.753, 13.738], [-3.784, 6.931, 14.077], [-6.852, 10.634, 14.081], [-0.698, 8.17, 14.096], [-6.859, 5.71, 14.096], [-0.692, 3.244, 14.107], [1.988, 5.547, 15.512], [-4.172, 3.082, 15.515], [-7.252, 6.779, 15.512], [-1.094, 4.316, 15.52], [-4.181, 8.005, 15.509], [1.126, 3.051, 15.876], [-1.96, 6.742, 15.878], [-5.035, 10.438, 15.879], [-1.953, 1.818, 15.879], [-5.035, 5.509, 15.877], [0.264, 0.557, 16.236], [-2.817, 4.249, 16.241], [-5.896, 7.943, 16.236], [0.263, 5.48, 16.248], [-2.817, 9.172, 16.244], [-0.129, 1.618, 17.67], [-3.21, 5.31, 17.677], [-6.288, 9.009, 17.666], [-0.131, 6.544, 17.67], [-3.209, 10.239, 17.67], [2.09, 5.282, 18.028], [-4.069, 2.814, 18.028], [-7.147, 6.509, 18.031], [-0.996, 4.045, 18.035], [-4.072, 7.743, 18.026], [1.222, 2.786, 18.394], [-1.859, 6.475, 18.396], [-4.926, 10.178, 18.4], [-1.848, 1.553, 18.406], [-4.927, 5.248, 18.407]]}, "structure_relaxed_in_r2scan": {"lattice_angstrom": [[3.079, 6.157, 0.0], [-9.236, 6.157, 0.0], [1.319, -0.963, 34.952]], "species": ["B", "B", "B", "B", "B", "Zr", "Zr", "Zr", "Zr", "Zr", "B", "B", "B", "B", "B", "B", "B", "B", "B", "B", "Zr", "Zr", "Zr", "Zr", "Zr", "B", "B", "B", "B", "B", "Si", "Si", "Si", "Si", "Si", "Si", "Si", "Si", "C", "C", "C", "C", "C", "C", "C", "C", "Si", "Si", "Si", "Si", "Si", "Si", "Si", "Si", "C", "C", "C", "C", "C", "C", "C", "C", "Si", "Si", "Si", "Si", "Si", "Si", "Si", "Si", "C", "C", "C", "C", "C", "C", "C", "C", "Si", "Si", "Si", "Si", "Si", "Si", "Si", "Si", "C", "C", "C", "C", "C", "C", "C", "C", "Si", "Si", "Si", "Si", "Si", "Si", "Si", "Si", "C", "C", "C", "C", "C", "C", "C", "C", "Si", "Si", "Si", "Si", "Si", "Si", "Si", "Si", "C", "C", "C", "C", "C", "C", "C", "C", "Si", "Si", "Si", "Si", "Si", "Si", "Si", "Si", "C", "C", "C", "C", "C", "C", "C", "C", "Si", "Si", "Si", "Si", "Si", "Si", "Si", "Si", "C", "C", "C", "C", "C", "C", "C", "C", "Si", "Si", "Si", "Si", "Si", "Si", "Si", "Si", "C", "C", "C", "C", "C", "C", "C", "C", "Si", "Si", "Si", "Si", "Si", "Si", "Si", "Si", "Si", "B", "B", "B", "B", "Zr", "Zr", "Zr", "Zr", "Zr", "B", "B", "B", "B", "B", "B", "B", "B", "B", "B", "Zr", "Zr", "Zr", "Zr", "Zr", "B", "B", "B", "B", "B", "B", "B", "B", "B", "B", "Zr", "Zr", "Zr", "Zr", "Zr", "B", "B", "B", "B", "B", "B", "B", "B", "B", "B", "Zr", "Zr", "Zr", "Zr", "Zr", "B", "B", "B", "B", "B"], "cartesian_positions_angstrom": [[-0.492, 4.8, -15.156], [-3.569, 8.484, -15.148], [-6.641, 7.266, -15.112], [2.598, 6.029, -15.102], [-3.565, 3.544, -15.094], [-7.513, 9.694, -14.793], [-1.362, 7.212, -14.772], [-4.429, 10.924, -14.766], [-1.346, 2.303, -14.764], [-4.436, 5.961, -14.742], [-2.219, 9.649, -14.433], [0.863, 5.979, -14.42], [-5.3, 8.428, -14.399], [-2.213, 4.729, -14.386], [-8.339, 7.228, -14.385], [-5.716, 4.52, -13.034], [0.467, 2.176, -13.014], [0.459, 7.029, -12.989], [-5.7, 9.532, -12.962], [-2.616, 5.815, -12.951], [-0.372, 4.573, -12.702], [-3.472, 8.238, -12.686], [2.72, 5.823, -12.637], [-6.493, 7.079, -12.596], [-3.446, 3.334, -12.592], [-4.352, 10.602, -12.336], [-7.392, 9.527, -12.355], [-1.287, 1.955, -12.326], [-1.237, 6.993, -12.325], [-4.37, 5.565, -12.266], [-1.857, 7.624, -10.414], [1.238, 4.5, -10.381], [-4.929, 4.79, -10.342], [-1.102, 1.576, -10.339], [-4.236, 10.796, -10.312], [-4.527, 7.689, -10.287], [-7.89, 7.632, -10.259], [-1.368, 4.574, -10.293], [-4.593, 3.077, -9.392], [1.536, 6.133, -9.363], [-1.593, 6.14, -9.268], [-4.625, 9.256, -9.251], [1.524, 3.061, -9.22], [-7.684, 6.111, -9.172], [-1.504, 3.051, -9.217], [-4.619, 6.196, -9.156], [-0.009, 6.172, -8.225], [-3.077, 3.06, -8.23], [-6.169, 12.266, -8.184], [-3.07, 9.236, -8.189], [-6.159, 9.25, -8.18], [-3.087, 6.137, -8.133], [-6.162, 6.178, -8.109], [0.007, 3.069, -8.114], [-0.007, 7.694, -7.109], [-0.0, 4.64, -7.084], [-3.083, 4.586, -7.085], [-3.062, 7.701, -7.078], [-0.01, 1.51, -7.072], [-6.142, 4.605, -7.069], [-6.174, 10.764, -7.062], [-6.162, 7.722, -7.055], [-1.547, 1.533, -5.998], [-1.532, 7.694, -5.994], [-1.542, 4.614, -5.997], [-4.619, 10.768, -5.992], [-4.614, 7.706, -5.989], [1.531, 4.622, -5.984], [-4.611, 4.604, -5.986], [-7.703, 7.693, -5.984], [1.535, 6.16, -4.893], [-1.539, 3.075, -4.901], [-4.616, 9.236, -4.891], [-7.694, 6.152, -4.896], [-7.705, 9.236, -4.893], [-1.541, 6.154, -4.9], [-4.613, 3.071, -4.892], [-4.614, 6.156, -4.901], [-6.157, 9.236, -3.81], [0.0, 0.0, -3.81], [-3.079, 6.157, -3.81], [-3.079, 9.236, -3.81], [-6.157, 6.157, -3.81], [0.0, 3.079, -3.81], [0.0, 6.157, -3.81], [-3.079, 3.079, -3.81], [-6.157, 10.775, -2.721], [0.0, 1.539, -2.721], [-3.079, 7.696, -2.721], [-6.157, 4.618, -2.721], [-6.157, 7.696, -2.721], [0.0, 4.618, -2.721], [0.0, 7.696, -2.721], [-3.079, 4.618, -2.721], [-4.618, 7.696, -1.633], [-4.618, 10.775, -1.633], [-1.539, 4.618, -1.633], [-1.539, 7.696, -1.633], [-4.618, 4.618, -1.633], [-7.696, 7.696, -1.633], [1.539, 4.618, -1.633], [-1.539, 1.539, -1.633], [-4.618, 9.236, -0.544], [-7.696, 6.157, -0.544], [-1.539, 6.157, -0.544], [-4.618, 3.079, -0.544], [-4.618, 6.157, -0.544], [1.539, 3.079, -0.544], [1.539, 6.157, -0.544], [-1.539, 3.079, -0.544], [-3.079, 6.157, 0.544], [-3.079, 9.236, 0.544], [0.0, 3.079, 0.544], [0.0, 6.157, 0.544], [-3.079, 3.079, 0.544], [-6.157, 6.157, 0.544], [-6.157, 9.236, 0.544], [0.0, 0.0, 0.544], [-3.079, 7.696, 1.633], [-6.157, 4.618, 1.633], [0.0, 4.618, 1.633], [0.0, 7.696, 1.633], [-3.079, 4.618, 1.633], [-6.157, 7.696, 1.633], [-6.157, 10.775, 1.633], [0.0, 1.539, 1.633], [-1.539, 4.618, 2.721], [-1.539, 7.696, 2.721], [-7.696, 7.696, 2.721], [1.539, 4.618, 2.721], [-1.539, 1.539, 2.721], [-4.618, 4.618, 2.721], [-4.618, 7.696, 2.721], [-4.618, 10.775, 2.721], [-1.539, 6.157, 3.81], [-4.618, 3.079, 3.81], [1.539, 3.079, 3.81], [1.539, 6.157, 3.81], [-1.539, 3.079, 3.81], [-4.618, 6.157, 3.81], [-4.618, 9.236, 3.81], [-7.696, 6.157, 3.81], [0.002, 3.085, 4.898], [0.001, 6.154, 4.895], [-6.158, 6.162, 4.892], [-6.162, 9.25, 4.898], [-9.234, 6.154, 4.901], [-3.074, 3.082, 4.897], [-3.08, 6.159, 4.902], [-3.079, 9.241, 4.891], [-6.16, 7.712, 5.97], [-6.163, 4.621, 5.977], [0.003, 7.694, 5.974], [0.008, 1.541, 5.973], [-3.082, 7.708, 5.991], [-3.07, 4.62, 6.004], [0.007, 4.626, 6.002], [-6.166, 10.78, 6.025], [-4.631, 4.616, 7.059], [-4.641, 7.735, 7.06], [-1.529, 7.707, 7.058], [-7.69, 7.707, 7.059], [-1.525, 1.529, 7.046], [-4.601, 10.782, 7.092], [-1.52, 4.626, 7.098], [1.519, 4.63, 7.13], [-4.629, 6.175, 8.098], [-7.674, 6.187, 8.146], [-1.511, 3.054, 8.117], [-1.554, 9.251, 8.161], [-1.503, 6.177, 8.194], [-7.69, 9.205, 8.191], [-4.615, 9.256, 8.215], [1.537, 6.2, 8.22], [-3.096, 6.399, 9.148], [-3.046, 2.932, 9.166], [-6.121, 6.177, 9.206], [0.006, 2.938, 9.27], [-6.108, 12.278, 9.292], [-3.073, 9.019, 9.316], [-6.159, 9.39, 9.301], [0.008, 6.422, 9.339], [-3.052, 4.743, 10.9], [0.016, 1.154, 11.06], [-6.134, 8.531, 11.172], [-3.065, 9.692, 11.242], [0.079, 6.019, 11.283], [2.283, 4.674, 11.586], [-3.888, 7.206, 11.616], [-0.803, 8.288, 11.624], [-6.974, 5.89, 11.64], [-0.746, 3.459, 11.683], [-7.804, 8.353, 11.91], [1.441, 7.146, 11.927], [-4.737, 9.6, 11.944], [-4.84, 4.639, 11.952], [-1.587, 5.936, 11.977], [-5.151, 5.743, 13.352], [-2.047, 2.053, 13.363], [1.028, 3.275, 13.362], [-5.15, 10.672, 13.363], [-2.069, 6.968, 13.38], [-6.008, 8.194, 13.681], [0.162, 0.81, 13.693], [-2.934, 4.499, 13.703], [-2.924, 9.406, 13.71], [0.168, 5.725, 13.714], [-3.785, 6.911, 14.076], [-6.856, 10.611, 14.076], [-0.7, 8.158, 14.085], [-6.86, 5.687, 14.09], [-0.696, 3.222, 14.1], [1.99, 5.526, 15.508], [-4.17, 3.061, 15.514], [-7.252, 6.759, 15.512], [-1.092, 4.293, 15.517], [-4.181, 7.983, 15.507], [1.123, 3.021, 15.876], [-1.957, 6.72, 15.874], [-5.038, 10.415, 15.878], [-1.952, 1.791, 15.88], [-5.034, 5.485, 15.879], [0.261, 0.536, 16.231], [-2.818, 4.229, 16.236], [-5.898, 7.924, 16.235], [0.26, 5.462, 16.245], [-2.818, 9.152, 16.24], [-0.132, 1.589, 17.662], [-3.21, 5.282, 17.672], [-6.288, 8.988, 17.66], [-0.131, 6.522, 17.665], [-3.207, 10.219, 17.662], [2.082, 5.264, 18.02], [-4.075, 2.799, 18.021], [-7.15, 6.496, 18.027], [-0.998, 4.026, 18.027], [-4.073, 7.721, 18.022], [1.221, 2.762, 18.386], [-1.859, 6.45, 18.392], [-4.924, 10.159, 18.392], [-1.857, 1.53, 18.396], [-4.934, 5.228, 18.397]]}}], "notes_on_the_results": {"notes": ["at electron barriers under 0.02 eV the Fermi level is inside r²SCAN's own conduction band, whose electrons may hold the barrier up", "the search could add or remove atoms at the chemical potentials given, as if from a reservoir, and the interface energy includes what that gained; had the two crystals been their only source, with pure elements left over, the same cells would give 3.34 J/m², or less if those elements reacted in turn"]}, "run_times": ["structure search with the learned potential PET-MAD, 4 runs (178 to 242 atoms): 1,001 to 1,155 s each on 16 vCPUs (AMD EPYC, Intel Xeon).", "r²SCAN relaxation in our DFT code, 2 runs (178 to 242 atoms): 145 to 174 s each on 16 vCPUs (Intel Xeon).", "r²SCAN single point in our DFT code (178 atoms): 420 s on 16 vCPUs (Intel Xeon).", "r²SCAN single point in our DFT code (242 atoms): 146 s on 16 vCPUs (Intel Xeon)."]}